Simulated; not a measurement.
{"formula": "BaLaCuO3", "space_group": "Cmcm", "property": "surface energy and band edges", "of": {"face": "(1 3 0)", "termination": "O, with CuO2 at 0.22 Å beneath it as cut"}, "method": {"name": "r²SCAN on a slab, with HSE06 for the band edges that are marked so", "program": "dft", "known_error": "In our tests on ten faces, ionisation energies were on average 0.4 eV off in HSE06 and 0.8 in r²SCAN, and up to 1.1 and 1.7 too low (MgO), and seven faces' affinities 0.3 and 0.4 eV off on average, and up to 0.9 and 1.2; the surface energy is untested."}, "notes": ["The band edges are the crystal's own, and leave out the face's states in the gap.", "The slab is bare and stoichiometric. A learned potential (PET-OMat) chose its cut and starting positions, from which r²SCAN relaxed it, with its middle held. A reconstruction may have been missed.", "The remaining notes are on the crystal's structure and ground state.", "r²SCAN binds monovalent Cu in oxides too weakly against divalent Cu and the metal, by about 0.1 eV for each Cu atom in our test against measurement. So it makes Cu₂O unstable against CuO and Cu, though the real one is stable.", "r²SCAN puts Cu's and Ag's filled d levels too high, so such a compound's gap is typically 0.8 to 1.5 eV too narrow, and can close."], "values": {"surface_energy_J_per_m2": 0.51, "ionisation_energy_eV": 3.77, "electron_affinity_eV": 1.16, "ionisation_energy_hse06_eV": 4.67, "electron_affinity_hse06_eV": 0.89, "gap_at_face_eV": 2.29, "filled_surface_states_above_valence_top_eV": 0.32, "tensile_surface_stress_averaged_over_directions_N_per_m": 0.6, "outer_atoms_move_out_from_slab_middle_A": {"O": -0.17}}, "structure": {"cell": {"a": 3.969, "b": 13.533, "c": 8.491}, "sites": [["Ba", "4c", 0, 0.3051, 0.25], ["La", "4a", 0, 0, 0], ["Cu", "4c", 0, 0.6123, 0.25], ["O", "4c", 0, 0.9215, 0.25], ["O", "8f", 0, 0.3862, 0.5395]], "relaxed_in": "r²SCAN", "starting_structure": "a calculated one from the Alexandria database", "slab": {"atoms": 72, "thickness_A": 17.9, "surface_cell": {"a": 8.49, "b": 9.01, "gamma": 90.0}}}, "ground_state": {"method": "r²SCAN", "program": "dft", "energy_above_hull_meV_per_atom": 41, "magnetic_order": "none"}, "notes_on_the_results": {"notes": ["The cut breaks 5.2 La–O (2.53 Å) and 2.6 Ba–O (2.53 Å) bonds per nm², besides 5.2 La–Cu (3.28 Å) contacts, for the two new faces together."]}, "run_times": {"this_property": ["The learned potential PET-OMat, first guess at the structure, which DFT may not use (12 atoms): 8 s on 4 vCPUs (Intel Xeon).", "The learned potential PET-OMat, screening and relaxations of candidate slabs, 3 runs (at most 128 atoms): from 65 s (1 face) to 8.6 min (14 faces) on 16 vCPUs (AMD EPYC), summing to 13 min.", "r²SCAN relaxation in a fixed cell, 6 runs (cell with vacuum): from 15 s (24 atoms, 10 k-points, 7 steps) to 77 s (108 atoms, 4 k-points, 7 steps) on 16 vCPUs, summing to 4.0 min.", "r²SCAN single point, 7 runs: from 9 s (12 atoms, 81 k-points) to 54 s (72 atoms, 2 k-points, cell with vacuum) on 4 vCPUs, summing to 3.7 min.", "r²SCAN single point, 5 runs (cell with vacuum): from 10 s (36 atoms, 18 k-points) to 35 s (108 atoms, 6 k-points) on 16 vCPUs (AMD EPYC), summing to 2.1 min.", "r²SCAN single point with band energies, 3 runs (cell with vacuum): from 42 s (36 atoms, 18 k-points, bands at 26 k-points) to 1.9 min (72 atoms, 9 k-points, bands at 14 k-points) on 16 vCPUs, summing to 4.4 min.", "r²SCAN single point with band energies (12 atoms, 48 k-points, bands at 1 k-point): 18 s on 4 vCPUs (Intel Xeon).", "HSE06 single point with band energies (12 atoms, 48 k-points, bands at 2 k-points): 30 s on 16 vCPUs (AMD EPYC).", "HSE06 single point, 3 runs (cell with vacuum): from 37 s (24 atoms, 8 k-points) to 3.5 min (48 atoms, 4 k-points) on 16 vCPUs, summing to 5.6 min.", "Together these used 8.1 vCPU-hours.", "These runs were for 3 cuts of its faces together."]}}